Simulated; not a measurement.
{"formula": "HoRuB4", "space_group": "Pbam", "property": "orbital make-up of the electronic states", "method": {"name": "r²SCAN, with Löwdin's projections of the states", "program": "our DFT code", "known_error": "In our tests on 61 crystals, our DFT code and VASP agreed within 0.05 eV on a centre and 1 point on a share nine times in ten, but another choice of orbitals often changes a share by 10 to 60% of itself, and typically moves a centre by 0.1 eV, or by 0.3 for an early metal's d and 0.7 for a metal's p."}, "notes": ["Our DFT code projects the states on free atoms' orbitals, made orthogonal by Löwdin's method, and our own script averages over energy, so counts and shares are approximate.", "A shell's centre is the mean energy of the middle 80% of its filled states, over all its element's atoms, and its marks are the means around their 10% and 90% points. Its count includes its share of the bonds, so a formally empty shell has one too.", "Energies are from the Fermi level, and states are counted down to −12 eV, or −17 for Ho 5d and B 2p. A shell may have gaps between its marks, so its centre is a mean and needn't be a level. Weight in a distant band can pull a mark far out, and the centre too.", "Densities of states are of both spins, and are converged to about 5%, except beside narrow peaks and in dips. Those at the Fermi level are averaged over about 0.1 eV, so beside a steep edge they take in its tail.", "The rest of the states lies in shells that aren't named, such as most elements' outer s, or in no orbital, as between the atoms. Most metals' empty p shells aren't projected on, so their neighbours' counts and shares take in part of that weight.", "The d shell of Ho is wide enough to take in part of the neighbours' states, so its weight in the filled states and at the Fermi level can be too high.", "The remaining notes are on the crystal's structure and ground state.", "Ho is calculated as trivalent, with its 4f electrons held in the core, so their moment and levels are left out. Its PAW file is pslibrary's, regenerated with an added f projector that was set by agreement with VASP."], "structure": {"cell": {"a": 5.928, "b": 11.466, "c": 3.54}, "sites": [["Ho", "4g", 0.1285, 0.15, 0], ["Ru", "4g", 0.1403, 0.4073, 0], ["B", "4h", 0.0242, 0.6917, 0.5], ["B", "4h", 0.1122, 0.5468, 0.5], ["B", "4h", 0.1362, 0.9699, 0.5], ["B", "4h", 0.2111, 0.8145, 0.5]], "relaxed_in": "r²SCAN", "starting_structure": "a calculated one from the Materials Project"}, "values": {"filled_shells": {"Ho 5d": {"electrons_per_atom": 2.0, "centre_eV": -4.37, "lower_mark_eV": -10.1, "upper_mark_eV": -1.4}, "Ru 4d": {"electrons_per_atom": 7.0, "centre_eV": -3.37, "lower_mark_eV": -7.0, "upper_mark_eV": -1.0}, "B 2p": {"electrons_per_atom": 2.5, "centre_eV": -4.82, "lower_mark_eV": -9.6, "upper_mark_eV": -1.8}}, "states_at_the_fermi_level_per_eV_per_atom": 0.13, "mean_states_per_eV_per_atom_in_ranges_from_the_fermi_level": {"−1.5 to 0 eV": 0.22, "−0.3 to 0 eV": 0.12, "0 to 0.3 eV": 0.21, "0 to 1.5 eV": 0.23}, "shares_at_the_fermi_level_percent": {"Ru 4d": 48, "B 2p": 35, "Ho 5d": 14, "the rest": 3}, "states_at_the_fermi_level_per_eV_per_atom_of_its_element": {"Ho 5d": 0.11, "Ru 4d": 0.38, "B 2p": 0.071}}, "ground_state": {"method": "r²SCAN", "program": "our DFT code", "energy_above_hull_meV_per_atom": 0, "magnetic_order_without_4f_moments": "none"}, "notes_on_the_results": {"notes": ["Within 1.5 eV of the Fermi level the density of states, per eV and atom and averaged over about 0.1 eV, is highest (0.37) at −0.85 eV. It stays above half of that from −1.18 to −0.43 eV. Within 1.5 eV of the Fermi level it is lowest (0.12) at −0.15 eV."]}, "run_times": {"this_property": ["Our DFT code, r²SCAN single point with density of states (24 atoms, 180 k-points, 1,254-point k-mesh for the density of states): 46 s on 16 vCPUs (AMD EPYC)."]}}